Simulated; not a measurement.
{"formula": "Fe3GeTe2", "space_group": "P6_3/mmc", "property": "band gap", "method": {"name": "HSE06, without phonons or spin–orbit coupling", "program": "dft", "known_error": "In our tests HSE06 left no gap in two magnets that are measured to have one of about 1 eV or more."}, "notes": ["The calculation keeps the crystal's symmetry, so it could miss a gap that needs orbitals or charges to order, or atoms to pair.", "The remaining notes are on the crystal's structure and ground state.", "r²SCAN+rVV10 can give a metal moments that are too large, or that the real one lacks, and can choose the wrong order."], "structure": {"cell": {"a": 4.033, "c": 16.561}, "sites": [["Fe", "2c", "1/3", "2/3", 0.25], ["Fe", "4e", 0, 0, 0.1768], ["Ge", "2d", "1/3", "2/3", 0.75], ["Te", "4f", "1/3", "2/3", 0.0925]], "relaxed_in": "r²SCAN+rVV10", "starting_structure": "a calculated one from the Materials Cloud three-dimensional crystals database, as copied in the data set Massive Atomic Diversity"}, "values": {"band_gap_eV": 0.0}, "ground_state": {"method": "r²SCAN+rVV10", "program": "dft", "energy_above_hull_meV_per_atom": 18, "band_gap_eV": 0.0, "band_gap_with_spin_orbit_eV": 0.0, "magnetic_order": "ferromagnetic"}, "notes_on_the_results": {"notes": ["It isn't counted as a half-metal in HSE06: the minority spin has a gap of 0.08 eV, but the Fermi level lies at or beyond its upper edge."]}, "run_times": {"this_property": ["HSE06 single point with band energies (12 atoms, 98 k-points, bands at 4 k-points, spin-polarised): 3.8 min on 16 vCPUs (AMD EPYC).", "HSE06 single point with band energies (12 atoms, 98 k-points, bands at 4 k-points, spin-polarised): 7.1 min on 32 vCPUs (Intel Xeon).", "PBEsol+U single point (12 atoms, 16 k-points, spin-polarised): 12 s on 4 vCPUs (Intel Xeon 6975P-C).", "PBEsol+U search for the lowest filling of the orbitals (12 atoms, 16 k-points, spin-polarised, light settings): 4.2 min on 4 vCPUs (Intel Xeon 6975P-C).", "PBEsol+U single point (12 atoms, 16 k-points, spin-polarised): 12 s on 4 vCPUs (Intel Xeon Platinum 8259CL).", "Together these used 5.1 vCPU-hours."]}}